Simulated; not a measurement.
{"formula": "La(CN2)Cl", "space_group": "P2_1/m", "property": "elastic stiffness", "method": {"name": "r²SCAN, from the stresses under strains of about 1% with the atoms relaxed, at 0 K", "program": "dft", "known_error": "In our tests of r²SCAN on semiconductors and insulators without moments, the bulk modulus was typically 6% from the measured one (167 crystals), and the shear modulus 4%, mostly too high (57)."}, "notes": ["The constants are the independent ones, in Voigt's notation, with x along a and y in the plane of a and b.", "The first three moduli are a polycrystal's, as Hill's means of Reuss's and Voigt's bounds, and they give the sound speeds and the Debye temperature. The hydrostatic bulk modulus is a single crystal's, in the limit of zero pressure. The minimum conductivity is Cahill's estimate of what vibrations alone would carry in the same solid fully disordered, at high temperature, and isn't the crystal's.", "An elastically stable crystal can still have unstable vibrations.", "The remaining notes are on the crystal's structure and ground state.", "The gap in r²SCAN is typically 20 to 30% too narrow, by our tests."], "structure": {"cell": {"a": 5.338, "b": 4.035, "c": 7.589, "beta": 100.43}, "sites": [["La", "2e", 0.1781, 0.25, 0.236], ["C", "2e", 0.3466, 0.25, 0.8588], ["N", "2e", 0.1225, 0.25, 0.881], ["N", "2e", 0.5676, 0.25, 0.841], ["Cl", "2e", 0.7445, 0.25, 0.4567]], "relaxed_in": "r²SCAN", "starting_structure": "a measured one from the Crystallography Open Database"}, "values": {"bulk_modulus_GPa": 82.4, "shear_modulus_GPa": 38.5, "young_modulus_GPa": 100.0, "poisson_ratio": 0.3, "elastically_stable": true, "elastic_constants_GPa": {"C11": 194, "C12": 71.5, "C13": 35.7, "C22": 136, "C23": 57.4, "C33": 110, "C44": 42.3, "C55": 24.9, "C66": 46.2, "C15": -12.2, "C25": 0.7, "C35": -3.6, "C46": 5.5}, "density_g_per_cm3": 4.43, "hydrostatic_bulk_modulus_GPa": 79.4, "bulk_modulus_bounds_GPa": [79.4, 85.5], "shear_modulus_bounds_GPa": [36.0, 41.0], "universal_anisotropy_index": 0.78, "bulk_over_shear_modulus": 2.14, "young_moduli_along_x_y_z_GPa": [150, 89.3, 85.3], "linear_compressibilities_along_x_y_z_per_TPa": [2.99, 2.97, 6.63], "longitudinal_sound_speed_km_per_s": 5.5, "transverse_sound_speed_km_per_s": 2.95, "mean_sound_speed_km_per_s": 3.29, "debye_temperature_K": 388, "minimum_lattice_thermal_conductivity_W_per_m_K": 1.0}, "ground_state": {"method": "r²SCAN", "program": "dft", "energy_above_hull_meV_per_atom": 0, "magnetic_order": "none"}, "run_times": {"this_property": ["r²SCAN relaxation in a fixed cell for the elastic constants, 9 runs (10 atoms, 120 k-points): from 8 s (3 steps) to 17 s (6 steps) on 16 vCPUs (AMD EPYC), summing to 1.8 min."]}}